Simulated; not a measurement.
{"material": "K₀.₅Ag₀.₅Nb₀.₅Sb₀.₅O₃/PbZrO₃ on NdScO₃(001)", "family": "junctions of perovskite oxides", "design": {"substrate": "NdScO3", "face": "001", "first": "K0.5Ag0.5Nb0.5Sb0.5O3", "second": "PbZrO3"}, "junction": "K₀.₅Ag₀.₅Nb₀.₅Sb₀.₅O₃/PbZrO₃ on NdScO₃(001)", "structure": "perovskite", "substrate": "NdScO₃", "face": "(001)", "method": {"program": "dft", "version": "0.2.0 for most permittivities and relaxations of superlattices", "settings": "PAW at 520 eV. Each layer is relaxed in r²SCAN as a strained bulk crystal. Its band edges are those of a dielectric-dependent hybrid, which is PBE0 with its share of exact exchange set once to the inverse of the layer's electronic permittivity in r²SCAN. r²SCAN adds the shifts from a finer k-mesh and from spin–orbit coupling. The potentials at the atoms of an r²SCAN superlattice line up the two layers, whose middles are held while the interfaces relax, and the barriers are the mean of its two interfaces'."}, "check_against_measurements": {"summary": "The barrier for holes was compared with five measured junctions (Schafranek et al., 2011; Treske et al., 2015; Baniecki et al., 2017; Kim et al., 2019; Hoffmann et al., 2026), which are too few for a verdict. Two of the five are photoemission values that their authors think 0.3 and 0.4 eV too small, and two more junctions were left out since laboratories disagree. Its mean error was 0.58 eV in a value, more than the measured values' mean size of 0.34 eV, and 0.43 eV in a change between two junctions, which beats predicting no change (0.73 eV) only through one of the five. Two barriers calculated as 1.1 eV were measured as 0.16 and 0.30 eV, and one calculated as −0.54 eV as 0.15 eV. HSE06, which hadn't been chosen beforehand, did better on the same five, with 0.37 eV in a value and 0.16 eV in a change. The barrier for electrons did worse than predicting no change, with a mean error of 1.2 eV on six junctions, whose values were derived from valence offsets and gaps, or from tunnelling fits that their authors call underestimates (Kim et al., 2017 and 2019; Cho et al., 2021). Alloys and the gaps are unchecked.", "properties": {"barrier for holes": {"bar": "missed, with too few cases, an error in a change of 0.43 eV, against a bar of 0.35 and 0.73 for predicting no change, and an error in a value of 0.58 eV, against a bar of 0.17", "least_change_taken_as_resolved": "0.75 eV"}}, "failed": {"barrier for electrons": "an error in a change of 0.83 eV, against a bar of 0.13 and 0.27 for predicting no change"}}, "warnings": "An alloy is one small ordered cell, the interfaces are undoped, and the atoms don't vibrate. Whether a layer could be grown, or would relax its strain, separate or take another structure, is untested. Each bulk layer keeps a centre of inversion, so a ferroelectric is calculated unpolarised. The superlattice's free planes can polarise. In five junctions with a titanate, barring their moves in the plane changed the r²SCAN line-up by up to 0.05 eV. Relaxed in the DFT code's r²SCAN, eleven alloys' lattice constants lay from 0.1% below to 0.8% above the interpolated ones, so an alloy's strains can be out by that much. Two B cations in equal amounts are in rock-salt order, whose gap may be far from a random alloy's. The layers share an AO plane at one interface and a BO₂ plane at the other, and the barriers are the mean of the two. Those planes leave no charge even where the cations' valences differ, so any electron gas is left out.", "definitions": "The barrier for electrons is the second layer's conduction edge less the first's, and that for holes is the first's valence edge less the second's. Of the four methods, the last is the result, and the only one that the check against measurements speaks of. The substrate only sets the lattice in the plane. Strain is positive under tension, against a lattice that in an alloy is interpolated linearly between calculated ones.", "barriers_from_the_first_layer_into_the_second_eV": {"r²SCAN": {"electrons": 0.71, "holes": -0.45}, "HSE06": {"electrons": 0.596, "holes": -0.81}, "dielectric-dependent hybrid": {"electrons": 0.511, "holes": -0.899}, "that hybrid with spin–orbit coupling": {"electrons": 0.155, "holes": -0.871}}, "calculated_alignment": "staggered (type II)", "layers": [{"material": "K₀.₅Ag₀.₅Nb₀.₅Sb₀.₅O₃", "is_an_ordered_model_of_an_alloy": true, "strains_along_the_cell_vectors_in_the_plane_percent": [1.77, 1.77], "principal_strains_in_the_plane_percent": [1.77, 1.77], "strain_along_the_growth_percent": -0.38, "mean_bonds_A": {"Nb–O": 1.997, "Sb–O": 1.994}, "mean_B_O_B_angles_degrees": {"in the plane": 179.7, "across the plane": 179.8}, "electronic_permittivity_r2scan": 4.92, "share_of_exact_exchange": 0.203, "orbitals_of_the_edges_r2scan": {"valence": {"O 2p": 0.803, "Ag 4d": 0.194}, "conduction": {"O 2s": 0.211, "O 2p": 0.126, "Nb 5s": 0.007, "Nb 4d": 0.32, "Sb 5s": 0.333}}, "gap_eV": {"r²SCAN": 2.72, "HSE06": 3.75, "dielectric-dependent hybrid": 4.053, "that hybrid with spin–orbit coupling": 4.033}, "structure_before_relaxing_A": {"symbols": ["O", "O", "O", "O", "O", "O", "O", "O", "O", "O", "O", "O", "Nb", "Sb", "Sb", "Nb", "K", "Ag", "K", "Ag"], "cell": [[5.683, 0.0, 0.0], [0.0, 5.683, 0.0], [0.0, 0.0, 7.813179]], "positions": [[1.278675, 1.562825, -0.195353], [4.120175, 1.278675, 0.195353], [1.562825, 4.404325, -0.195353], [4.404325, 4.120175, 0.195353], [0.284115, 0.0, 1.953295], [2.557385, 2.8415, 1.953295], [1.278675, 1.562825, 4.101943], [4.120175, 1.278675, 3.711236], [1.562825, 4.404325, 4.101943], [4.404325, 4.120175, 3.711236], [-0.284115, 0.0, 5.859884], [3.125615, 2.8415, 5.859884], [0.0, 0.0, 0.0], [2.8415, 2.8415, 0.0], [0.0, 0.0, 3.90659], [2.8415, 2.8415, 3.90659], [2.8415, 0.0, 1.953295], [0.0, 2.8415, 1.953295], [2.8415, 0.0, 5.859884], [0.0, 2.8415, 5.859884]]}, "structure_after_relaxing_A": {"symbols": ["O", "O", "O", "O", "O", "O", "O", "O", "O", "O", "O", "O", "Nb", "Sb", "Sb", "Nb", "K", "Ag", "K", "Ag"], "cell": [[5.683, 0.0, 0.0], [0.0, 5.683, 0.0], [-0.000967, -0.000137, 7.866317]], "positions": [[1.418332, 1.424714, 7.863546], [4.264329, 1.425647, 0.001109], [1.417705, 4.257216, 7.865208], [4.263701, 4.258149, 0.00277], [0.002076, 0.001501, 1.967236], [2.83807, 2.840396, 1.965927], [1.41715, 1.421286, 3.935827], [4.267811, 1.423791, 3.932183], [1.414223, 4.259071, 3.934134], [4.264883, 4.261577, 3.930489], [5.679957, -0.001638, 5.899081], [2.843963, 2.842467, 5.90039], [-0.0, 0.0, 0.0], [2.8415, 2.8415, 0.0], [-0.000483, -6.9e-05, 3.933158], [2.841017, 2.841431, 3.933158], [2.841147, -4.2e-05, 1.966489], [-0.000532, 2.841848, 1.966056], [2.840886, -9.6e-05, 5.899827], [-0.000435, 2.841015, 5.900261]]}}, {"material": "PbZrO₃", "is_an_ordered_model_of_an_alloy": false, "strains_along_the_cell_vectors_in_the_plane_percent": [-2.79, -2.79], "principal_strains_in_the_plane_percent": [-2.79, -2.79], "strain_along_the_growth_percent": 2.69, "mean_bonds_A": {"Zr–O": 2.093}, "mean_B_O_B_angles_degrees": {"in the plane": 153.1, "across the plane": 162.6}, "electronic_permittivity_r2scan": 5.96, "share_of_exact_exchange": 0.168, "orbitals_of_the_edges_r2scan": {"valence": {"O 2p": 0.752, "Pb 6s": 0.239}, "conduction": {"O 2s": 0.146, "O 2p": 0.084, "Zr 4s": 0.011, "Zr 5s": 0.01, "Zr 4d": 0.055, "Pb 6p": 0.692}}, "gap_eV": {"r²SCAN": 2.981, "HSE06": 3.535, "dielectric-dependent hybrid": 3.664, "that hybrid with spin–orbit coupling": 3.316}, "structure_before_relaxing_A": {"symbols": ["O", "O", "O", "O", "O", "O", "O", "O", "O", "O", "O", "O", "Zr", "Zr", "Zr", "Zr", "Pb", "Pb", "Pb", "Pb"], "cell": [[5.683, 0.0, 0.0], [0.0, 5.683, 0.0], [0.0, 0.0, 8.408463]], "positions": [[1.278675, 1.562825, -0.210224], [4.120175, 1.278675, 0.210224], [1.562825, 4.404325, -0.210224], [4.404325, 4.120175, 0.210224], [0.284133, 0.0, 2.102116], [2.557367, 2.8415, 2.102116], [1.278675, 1.562825, 4.414456], [4.120175, 1.278675, 3.994008], [1.562825, 4.404325, 4.414456], [4.404325, 4.120175, 3.994008], [-0.284133, 0.0, 6.306347], [3.125633, 2.8415, 6.306347], [0.0, 0.0, 0.0], [2.8415, 2.8415, 0.0], [0.0, 0.0, 4.204232], [2.8415, 2.8415, 4.204232], [2.8415, 0.0, 2.102116], [0.0, 2.8415, 2.102116], [2.8415, 0.0, 6.306347], [0.0, 2.8415, 6.306347]]}, "structure_after_relaxing_A": {"symbols": ["O", "O", "O", "O", "O", "O", "O", "O", "O", "O", "O", "O", "Zr", "Zr", "Zr", "Zr", "Pb", "Pb", "Pb", "Pb"], "cell": [[5.683, 0.0, 0.0], [0.0, 5.683, 0.0], [0.0, 0.0, 8.489654]], "positions": [[1.117204, 1.722636, 8.270007], [3.958704, 1.118864, 0.219647], [1.724296, 4.564136, 8.270007], [4.565796, 3.960364, 0.219647], [0.322311, 0.046266, 2.122413], [2.519189, 2.887766, 2.122413], [1.117204, 1.722636, 4.464473], [3.958704, 1.118864, 4.02518], [1.724296, 4.564136, 4.464473], [4.565796, 3.960364, 4.02518], [5.360689, -0.046266, 6.36724], [3.163811, 2.795234, 6.36724], [-0.0, 0.0, 0.0], [2.8415, 2.8415, 0.0], [0.0, 0.0, 4.244827], [2.8415, 2.8415, 4.244827], [2.81757, -0.102783, 2.122413], [0.02393, 2.738717, 2.122413], [2.86543, 0.102783, 6.36724], [-0.02393, 2.944283, 6.36724]]}}], "superlattice": {"thicknesses_A": {"K₀.₅Ag₀.₅Nb₀.₅Sb₀.₅O₃": 21.6, "PbZrO₃": 27.6}, "atoms_held": [1, 3, 6, 8, 11, 14, 17, 20, 23, 26, 29, 31, 34, 36, 39, 42, 45, 48, 51, 53, 56, 59, 63, 66, 70, 73, 76, 79, 82, 85, 89, 92, 95, 98, 102, 105, 108, 111, 115, 118], "structure_before_relaxing_A": {"symbols": ["O", "O", "O", "O", "O", "O", "O", "O", "O", "O", "O", "O", "O", "O", "O", "O", "O", "O", "O", "O", "O", "O", "O", "O", "O", "O", "O", "O", "O", "O", "O", "O", "O", "Nb", "Nb", "Nb", "Sb", "Sb", "Sb", "Sb", "Sb", "Nb", "Nb", "Nb", "K", "K", "K", "Ag", "Ag", "Ag", "K", "K", "Ag", "Ag", "Ag", "O", "O", "O", "O", "O", "O", "O", "O", "O", "O", "O", "O", "O", "O", "O", "O", "O", "O", "O", "O", "O", "O", "O", "O", "O", "O", "O", "O", "O", "O", "O", "O", "O", "O", "O", "O", "O", "O", "O", "Zr", "Zr", "Zr", "Zr", "Zr", "Zr", "Zr", "Zr", "Zr", "Zr", "Zr", "Zr", "Zr", "Pb", "Pb", "Pb", "Pb", "Pb", "Pb", "Pb", "Pb", "Pb", "Pb", "Pb", "Pb", "Pb"], "cell": [[5.683, 0.0, 0.0], [0.0, 5.683, 0.0], [-0.002659, -0.000377, 49.223747]], "positions": [[1.41664, 1.424474, 49.220976], [1.418332, 1.424714, 7.863546], [1.417365, 1.424577, 15.729863], [4.263362, 1.42551, 7.867426], [4.262395, 1.425373, 15.733743], [1.416013, 4.256976, 49.222638], [1.417705, 4.257216, 7.865208], [1.416738, 4.257079, 15.731525], [4.262734, 4.258012, 7.869087], [4.261767, 4.257875, 15.735404], [0.002076, 0.001501, 1.967236], [0.001109, 0.001364, 9.833553], [0.000142, 0.001227, 17.69987], [2.83807, 2.840396, 1.965927], [2.837103, 2.840259, 9.832244], [2.836136, 2.840122, 17.698561], [1.41715, 1.421286, 3.935827], [1.416183, 1.421149, 11.802144], [1.415216, 1.421012, 19.668461], [4.267811, 1.423791, 3.932183], [4.266844, 1.423654, 11.7985], [4.265877, 1.423517, 19.664817], [1.414223, 4.259071, 3.934134], [1.413256, 4.258934, 11.800451], [1.412289, 4.258797, 19.666768], [4.264883, 4.261577, 3.930489], [4.263916, 4.26144, 11.796806], [4.262949, 4.261303, 19.663123], [5.679957, 5.681362, 5.899081], [5.67899, 5.681225, 13.765398], [2.843963, 2.842467, 5.90039], [2.842996, 2.84233, 13.766707], [2.842029, 2.842193, 21.633024], [-0.0, 0.0, 0.0], [5.682033, 5.682863, 7.866317], [5.681066, 5.682726, 15.732634], [2.840533, 2.841363, 7.866317], [2.839566, 2.841226, 15.732634], [5.682517, 5.682931, 3.933158], [5.68155, 5.682794, 11.799475], [5.680583, 5.682657, 19.665792], [2.841017, 2.841431, 3.933158], [2.84005, 2.841294, 11.799475], [2.839083, 2.841157, 19.665792], [2.841147, 5.682958, 1.966489], [2.84018, 5.682821, 9.832806], [2.839213, 5.682684, 17.699123], [5.682468, 2.841848, 1.966056], [5.681501, 2.841711, 9.832373], [5.680534, 2.841574, 17.69869], [2.840886, 5.682904, 5.899827], [2.839919, 5.682767, 13.766144], [5.682565, 2.841015, 5.900261], [5.681598, 2.840878, 13.766578], [5.680631, 2.840741, 21.632895], [1.114545, 1.722259, 23.535139], [1.114545, 1.722259, 32.024793], [1.114545, 1.722259, 40.514447], [3.956045, 1.118487, 23.974433], [3.956045, 1.118487, 32.464087], [3.956045, 1.118487, 40.953741], [3.958704, 1.118864, 0.219647], [1.721637, 4.563759, 23.535139], [1.721637, 4.563759, 32.024793], [1.721637, 4.563759, 40.514447], [4.563137, 3.959987, 23.974433], [4.563137, 3.959987, 32.464087], [4.563137, 3.959987, 40.953741], [4.565796, 3.960364, 0.219647], [0.319652, 0.045889, 25.877199], [0.319652, 0.045889, 34.366853], [0.319652, 0.045889, 42.856507], [2.51653, 2.887389, 25.877199], [2.51653, 2.887389, 34.366853], [2.51653, 2.887389, 42.856507], [1.114545, 1.722259, 28.219259], [1.114545, 1.722259, 36.708913], [1.114545, 1.722259, 45.198567], [3.956045, 1.118487, 27.779966], [3.956045, 1.118487, 36.26962], [3.956045, 1.118487, 44.759274], [1.721637, 4.563759, 28.219259], [1.721637, 4.563759, 36.708913], [1.721637, 4.563759, 45.198567], [4.563137, 3.959987, 27.779966], [4.563137, 3.959987, 36.26962], [4.563137, 3.959987, 44.759274], [5.35803, 5.636357, 21.632372], [5.35803, 5.636357, 30.122026], [5.35803, 5.636357, 38.61168], [5.35803, 5.636357, 47.101334], [3.161152, 2.794857, 30.122026], [3.161152, 2.794857, 38.61168], [3.161152, 2.794857, 47.101334], [5.680341, 5.682623, 23.754786], [5.680341, 5.682623, 32.24444], [5.680341, 5.682623, 40.734094], [2.838841, 2.841123, 23.754786], [2.838841, 2.841123, 32.24444], [2.838841, 2.841123, 40.734094], [2.8415, 2.8415, 0.0], [5.680341, 5.682623, 27.999613], [5.680341, 5.682623, 36.489267], [5.680341, 5.682623, 44.978921], [2.838841, 2.841123, 27.999613], [2.838841, 2.841123, 36.489267], [2.838841, 2.841123, 44.978921], [2.814911, 5.57984, 25.877199], [2.814911, 5.57984, 34.366853], [2.814911, 5.57984, 42.856507], [0.021271, 2.73834, 25.877199], [0.021271, 2.73834, 34.366853], [0.021271, 2.73834, 42.856507], [2.862771, 0.102406, 21.632372], [2.862771, 0.102406, 30.122026], [2.862771, 0.102406, 38.61168], [2.862771, 0.102406, 47.101334], [5.656411, 2.943906, 30.122026], [5.656411, 2.943906, 38.61168], [5.656411, 2.943906, 47.101334]]}, "structure_after_relaxing_A": {"symbols": ["O", "O", "O", "O", "O", "O", "O", "O", "O", "O", "O", "O", "O", "O", "O", "O", "O", "O", "O", "O", "O", "O", "O", "O", "O", "O", "O", "O", "O", "O", "O", "O", "O", "Nb", "Nb", "Nb", "Sb", "Sb", "Sb", "Sb", "Sb", "Nb", "Nb", "Nb", "K", "K", "K", "Ag", "Ag", "Ag", "K", "K", "Ag", "Ag", "Ag", "O", "O", "O", "O", "O", "O", "O", "O", "O", "O", "O", "O", "O", "O", "O", "O", "O", "O", "O", "O", "O", "O", "O", "O", "O", "O", "O", "O", "O", "O", "O", "O", "O", "O", "O", "O", "O", "O", "O", "Zr", "Zr", "Zr", "Zr", "Zr", "Zr", "Zr", "Zr", "Zr", "Zr", "Zr", "Zr", "Zr", "Pb", "Pb", "Pb", "Pb", "Pb", "Pb", "Pb", "Pb", "Pb", "Pb", "Pb", "Pb", "Pb"], "cell": [[5.683, 0.0, 0.0], [0.0, 5.683, 0.0], [-0.002659, -0.000377, 49.223747]], "positions": [[1.28842, 1.459982, 48.936976], [1.418332, 1.424714, 7.863546], [1.410321, 1.423643, 15.674495], [4.263362, 1.42551, 7.867426], [4.254095, 1.421268, 15.743827], [1.572282, 4.445677, 48.979814], [1.417705, 4.257216, 7.865208], [1.409628, 4.262219, 15.723323], [4.262734, 4.258012, 7.869087], [4.262789, 4.25413, 15.786108], [0.093285, 0.107209, 1.942678], [0.001109, 0.001364, 9.833553], [0.077489, 0.085321, 17.713651], [2.696998, 2.798261, 2.001136], [2.837103, 2.840259, 9.832244], [2.717739, 2.784879, 17.693617], [1.405094, 1.433753, 4.012617], [1.416183, 1.421149, 11.802144], [1.384975, 1.445435, 19.858306], [4.261945, 1.428695, 3.90092], [4.266844, 1.423654, 11.7985], [4.209575, 1.35517, 19.656861], [1.418618, 4.287008, 3.944594], [1.413256, 4.258934, 11.800451], [1.487084, 4.315313, 19.722483], [4.276708, 4.268203, 3.845436], [4.263916, 4.26144, 11.796806], [4.320249, 4.201856, 19.475032], [5.65009, 5.665509, 5.897011], [5.67899, 5.681225, 13.765398], [2.876115, 2.862879, 5.910503], [2.842996, 2.84233, 13.766707], [3.058762, 2.968639, 21.612353], [-0.018011, 0.006841, -0.015736], [5.682033, 5.682863, 7.866317], [5.692937, 5.698094, 15.731233], [2.840533, 2.841363, 7.866317], [2.835906, 2.843523, 15.734215], [5.680617, 5.695561, 3.930118], [5.68155, 5.682794, 11.799475], [5.688864, 5.674824, 19.677157], [2.820265, 2.84233, 3.929043], [2.84005, 2.841294, 11.799475], [2.879339, 2.847962, 19.67725], [2.845827, 5.67355, 1.9674], [2.84018, 5.682821, 9.832806], [2.840858, 5.683613, 17.687335], [5.679267, 2.859119, 2.0056], [5.681501, 2.841711, 9.832373], [5.69671, 2.844501, 17.675593], [2.844314, 5.683565, 5.902796], [2.839919, 5.682767, 13.766144], [5.669539, 2.849747, 5.914142], [5.681598, 2.840878, 13.766578], [5.666976, 2.875509, 21.732781], [1.084965, 1.749465, 23.494242], [1.114545, 1.722259, 32.024793], [1.118607, 1.719718, 40.520885], [3.923808, 1.096068, 23.8406], [3.956045, 1.118487, 32.464087], [3.960351, 1.118102, 40.935073], [4.166015, 1.192294, -0.129198], [1.773454, 4.623915, 23.654711], [1.721637, 4.563759, 32.024793], [1.728869, 4.567648, 40.531053], [4.513228, 4.004396, 24.038207], [4.563137, 3.959987, 32.464087], [4.574024, 3.951133, 40.946957], [4.54375, 4.060668, 0.112774], [0.297524, 0.090619, 25.854778], [0.319652, 0.045889, 34.366853], [0.303209, 0.036669, 42.857644], [2.526974, 2.85545, 25.861074], [2.51653, 2.887389, 34.366853], [2.544271, 2.891997, 42.848751], [1.117199, 1.723611, 28.218259], [1.114545, 1.722259, 36.708913], [1.127398, 1.704626, 45.196509], [3.965727, 1.123721, 27.813819], [3.956045, 1.118487, 36.26962], [3.963306, 1.102503, 44.819278], [1.726014, 4.564534, 28.185371], [1.721637, 4.563759, 36.708913], [1.758587, 4.583113, 45.102036], [4.561488, 3.965837, 27.756214], [4.563137, 3.959987, 36.26962], [4.602285, 3.920876, 44.785799], [5.482563, 5.488163, 21.620459], [5.369817, 5.622788, 30.116986], [5.35803, 5.636357, 38.61168], [5.492046, 5.501882, 47.11994], [3.152185, 2.820869, 30.118491], [3.161152, 2.794857, 38.61168], [3.118251, 2.981942, 47.063741], [5.687805, 5.668524, 23.745283], [5.680341, 5.682623, 32.24444], [5.675061, 5.683581, 40.729155], [2.822209, 2.823996, 23.747557], [2.838841, 2.841123, 32.24444], [2.843483, 2.837245, 40.726709], [2.836061, 2.841553, -0.043214], [5.682542, 5.684644, 27.990938], [5.680341, 5.682623, 36.489267], [5.676519, 5.670054, 44.976997], [2.844101, 2.831715, 27.995594], [2.838841, 2.841123, 36.489267], [2.83205, 2.818942, 44.96864], [2.826924, 5.539512, 25.844548], [2.814911, 5.57984, 34.366853], [2.784887, 5.556998, 42.85725], [0.025336, 2.736604, 25.861977], [0.021271, 2.73834, 34.366853], [0.019689, 2.745696, 42.847447], [2.853068, -0.013149, 21.74022], [2.864631, 0.08149, 30.104955], [2.862771, 0.102406, 38.61168], [2.78229, -0.035757, 47.084247], [5.658261, 2.937949, 30.116879], [5.656411, 2.943906, 38.61168], [5.590836, 2.957546, 47.108778]]}}, "run_times": ["r²SCAN relaxation of a strained layer in the DFT code, 4 runs (20 atoms): 35 to 94 s each on 16 vCPUs (AMD EPYC, Intel Xeon).", "r²SCAN bands and permittivity of a strained layer in the DFT code, 2 runs (20 atoms): 123 to 138 s each on 16 vCPUs (AMD EPYC, Intel Xeon).", "r²SCAN, HSE06, dielectric-dependent hybrid and spin–orbit levels of a strained layer in the DFT code, 2 runs (20 atoms): 160 to 290 s each on 16 vCPUs (AMD EPYC, Intel Xeon).", "r²SCAN relaxation of the superlattice (120 atoms): 263 s on 16 vCPUs (AMD EPYC)."]}